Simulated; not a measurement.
{"formula": "Ba2Pt4In3", "space_group": "Cmce", "property": "relaxed structure and formation energy", "method": {"name": "r²SCAN", "program": "our DFT code", "known_error": "On alloys and other crystals with few anions or none in our tests, it missed measured formation enthalpies by 0.05 eV per atom and volumes by 1.5% on average. Its competing phases and elements may have used any of our builds. Put on one zero, their energies agreed within 0.13 meV per atom in nine of ten, but about one magnetic run in fifty ended in another state."}, "notes": ["A learned potential took the relaxation's first steps, and DFT finished it. No distortion of lower symmetry was looked for, except any that an order of spins or orbitals brings, so the crystal may be unstable against one.", "The values with spin–orbit coupling rest on a further run, with no atom moved. All the others leave it out. In our tests on six compounds, our DFT code and VASP differed by 0.01 eV per atom on average in the coupling's effect on the formation energy.", "The hull is built from a list of measured and predicted phases of these elements, in the same method. Most of those were relaxed by a learned potential and then loosely by DFT, which in a few left the potential's cell as it was.", "In our tests the cohesive energies of 22 transition metals missed by 0.4 eV per atom on average, and a compound carries its elements' errors in proportion.", "The states at the Fermi level are averaged over about 0.1 eV.", "A label such as Pt1 counts that element's sites, in the structure's order.", "The formation energy is relative to bcc Ba, fcc Pt and tetragonal In.", "Our list of phases has no other structure of this formula, so none was compared."], "structure": {"cell": {"a": 6.246, "b": 17.099, "c": 7.714}, "sites": [["Ba", "8f", 0, 0.1012, 0.4125], ["Pt", "8e", 0.25, 0.4283, 0.25], ["Pt", "8f", 0, 0.1749, 0.0163], ["In", "4a", 0, 0, 0], ["In", "8e", 0.25, 0.2659, 0.25]], "relaxed_in": "r²SCAN", "before_relaxation": {"source": "a calculated one from the Alexandria database", "space_group": "Cmce", "cell": {"a": 6.251, "b": 17.17, "c": 7.886}, "sites": [["Ba", "8f", 0, 0.1022, 0.4104], ["Pt", "8e", 0.25, 0.4302, 0.25], ["Pt", "8f", 0, 0.1759, 0.0178], ["In", "4a", 0, 0, 0], ["In", "8e", 0.25, 0.2674, 0.25]]}}, "values": {"formation_energy_eV_per_atom": -0.739, "energy_above_hull_meV_per_atom": 64, "cohesive_energy_eV_per_atom": 4.52, "band_gap_eV": 0.0, "states_at_fermi_level_per_eV_per_atom": 0.4, "unenhanced_sommerfeld_coefficient_mJ_per_K2_per_mol_of_atoms": 0.94, "density_g_per_cm3": 11.28, "volume_Å3_per_atom": 22.88, "magnetic_order": "none", "formation_energy_with_spin_orbit_eV_per_atom": -0.699, "band_gap_with_spin_orbit_eV": 0.0, "states_at_fermi_level_with_spin_orbit_per_eV_per_atom": 0.42, "dimensions_of_bonding": 3, "is_polar": false, "nearest_neighbours_Å": {"Pt–In": 2.77, "Ba–Pt": 3.08}, "neighbours": {"Ba": "7 Pt at 3.08 to 3.57 Å, 7 In at 3.46 to 3.79 Å and 1 Ba at 3.71 Å", "Pt1": "3 In (2 at 2.77 and 1 at 2.78 Å), 4 Ba (2 at 3.08 and 2 at 3.57 Å) and 4 Pt (2 at 3.12 and 2 at 3.13 Å)", "Pt2": "5 In (2 at 2.77, 2 at 2.85 and 1 at 2.99 Å), 2 Pt at 3.13 Å and 3 Ba (1 at 3.31 and 2 at 3.41 Å)", "In1": "6 Pt (4 at 2.77 and 2 at 2.99 Å) and 6 Ba (2 at 3.62 and 4 at 3.63 Å) [icosahedron]", "In2": "5 Pt (2 at 2.77, 1 at 2.78 and 2 at 2.85 Å), 2 In at 3.12 Å and 4 Ba (2 at 3.46 and 2 at 3.79 Å)"}, "lowest_mixture_of_other_formulas": [{"formula": "Ba4Pt9In13", "space_group": "P-6m2", "share_of_atoms": 0.667, "formation_energy_eV_per_atom": -0.765, "structure_is_by_analogy": true}, {"formula": "BaPt2", "space_group": "Fd-3m", "share_of_atoms": 0.205, "formation_energy_eV_per_atom": -0.863, "structure_is_from": "the Materials Project"}, {"formula": "Ba2Pt3", "space_group": "Cmce", "share_of_atoms": 0.128, "formation_energy_eV_per_atom": -0.903, "structure_is_from": "OQMD"}], "energy_above_that_mixture_meV_per_atom": 64}, "notes_on_the_results": {"notes": ["No lower state came from starting with parallel or opposed spins."]}, "run_times": {"relaxation_and_ground_state": ["The learned potential PET-MAD, first guess at the structure, which DFT may not use (18 atoms): 16 s on 4 vCPUs (AMD EPYC).", "Our DFT code, r²SCAN single point, 3 runs (18 atoms): from 23 s (72 k-points, light settings) to 57 s (24 k-points, spin-polarised) on 4 vCPUs (Intel Xeon), summing to 2.3 min.", "Our DFT code, r²SCAN single point, 9 runs: from 13 s (18 atoms, 72 k-points, spin-polarised, light settings) to 2.8 min (36 atoms, 50 k-points, spin-polarised, light settings) on 16 vCPUs (Intel Xeon), summing to 5.9 min.", "Our DFT code, r²SCAN relaxation (18 atoms, 96 k-points, 6 steps): 28 s on 16 vCPUs (Intel Xeon).", "Our DFT code, r²SCAN single point with band energies (18 atoms, 120 k-points, bands at 118 k-points): 35 s on 16 vCPUs (Intel Xeon).", "Our DFT code, r²SCAN single point with density of states (18 atoms, 48 k-points, 384-point k-mesh for the density of states): 30 s on 16 vCPUs (Intel Xeon).", "Our DFT code, r²SCAN+SOC single point with density of states (18 atoms, 48 k-points, 384-point k-mesh for the density of states): 1.9 min on 16 vCPUs (Intel Xeon).", "Together these used 2.6 vCPU-hours."]}}